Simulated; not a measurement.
{"material": "amorphous SiO₂/largely crystalline HfO₂ with an oxide layer of 50% Dy and 50% V", "family": "dipole layers between amorphous silica and largely crystalline hafnia", "design": {"dopant": "Dy", "codopant": "V", "share": 50}, "added_cations_1e14_per_cm2": {"Dy": 3.63, "V": 3.63}, "method": "Learned potentials made this structure. NEP89 quenched the two films, and PET-MAD relaxed them, and then, with every mass set to 25 u, melted the middle of the stack at 5000 K, held it at 3200 K for 4.5 ps, cooled it to 1400 K in 9 ps and then to 100 K, and relaxed it. r²SCAN in our DFT code at 500 eV (PAW, Γ point, dipole correction) then relaxed it for up to 12 steps, towards 0.12 eV/Å. Atoms tagged 0 stayed where the potentials put them, and those tagged 2 moved as one body. The undoped stacks' and crystalline oxides' values were calculated beforehand in our DFT code, with the same PAW files. A threshold shift is the vacuum step of a blank, which is the same stack with a layer of HfO₂, less this stack's. The learned potential is poor for open 4f shells, so it melted Y in place of Dy, and only the DFT relaxation tells the two apart. There Dy is trivalent, with its 4f electrons held in the core, so their levels are left out of the gap.", "check_against_measurements": "This method missed its check: for six elements, differences between mean shifts were 0.32 V off, where 0.25 was allowed and predicting no change gives 0.44. That supports a large change's direction, and not its size. The other quantities are unchecked. Measured with Dy alone, in other stacks: about −0.25 V from a 1 nm cap, of which an unknown share reached the interface (Van Elshocht et al., Journal of Vacuum Science and Technology B 27, 209, 2009). No measured shift was compared for V.", "limits": "There is no silicon channel, gate metal or fixed charge, and the layer was put at the interface by hand. The potentials have no explicit long-range electrostatics. PET-MAD's energies favour large dipoles more than r²SCAN's do, so it probably exaggerates differences between layers. The slab's free faces can set its gap. The melt's height is fixed by an assumed volume for each oxide, which the added thickness mostly repeats.", "note": "This is one small glass. Its step scatters from glass to glass by 0.6 to 1.2 V, depending on the layer, so only the mean of many is a prediction. A state's shares are as our DFT code divides it among the atoms, and another division would give other shares.", "caution": "Some of these results are doubtful; see the notes after them.", "zero_of_the_shifts": "The blank only adds HfO₂ to HfO₂, which should shift nothing, yet its vacuum step lies 0.26 ± 0.05 V from that of the stack with no layer, for an unknown cause. So the zero of these shifts is unsure by about that much, and those from the blank were mostly more negative than the measured ones.", "threshold_shift_of_all_cells_V": {"mean": -0.297, "standard_error": 0.083, "cells": 126, "mean_from_the_stack_with_no_layer": -0.037}, "r2SCAN": {"vacuum_step_hafnia_less_silica_eV": -1.557, "slab_gap_eV": 2.172, "highest_filled_state_shares": {"O": 0.95, "Si": 0.0, "Hf": 0.05, "Dy": 0.0, "V": 0.0}, "lowest_empty_state_shares": {"O": 0.29, "Si": 0.0, "Hf": 0.02, "Dy": 0.01, "V": 0.68}, "threshold_shift_V": -0.088, "largest_force_left_eV_per_angstrom": 0.093, "dopants": {"Dy": {"effective_coordination_number": 4.75, "oxygen_bond_angstrom": 2.213, "share_of_its_oxygens_on_Si": 0.19, "share_of_its_oxygens_on_Hf": 0.52}, "V": {"effective_coordination_number": 3.75, "oxygen_bond_angstrom": 1.71, "share_of_its_oxygens_on_Si": 0.06, "share_of_its_oxygens_on_Hf": 0.56}}, "Si_O_Si_bridges": 45, "oxygens_on_one_Si": 6, "O_O_bonds": 0}, "structure_from_the_learned_potentials": {"cell_angstrom": [10.5, 10.5, 30.0], "elements": "O O O O O O Si Si Si O O O Si O Si Si Si Si O O O O O Si O O O Si O O Si O O O Si O O O Si O O Si O O O O O Si Si O Si O O O O O Si O O Si O Si O Si Si Si O O Si O O O O Hf Hf O Hf Hf O O Hf O O O Hf O O O O O O O Hf O Hf O O O O O Hf Hf O O O Hf Hf Hf O Hf O Hf O O O Hf O Hf O O O O O Hf O O O O O Hf O O Hf O Hf O O O Hf O O Hf Hf O O Dy V O O O O O O V O O O Dy O O V O O Dy O V O Dy", "tags": "110011000000110100011000011101011011011011000001000010111000010101010111122221121222212121222121212221222112111121121212212111122212111111112212111111111111111111111111", "positions_angstrom": [[10.326, 9.067, 15.763], [3.402, 5.472, 10.861], [2.245, 6.961, 6.211], [9.739, 0.756, 5.424], [0.32, 1.379, 11.289], [6.332, 10.317, 10.774], [4.377, 3.445, 6.992], [8.325, 4.834, 6.772], [2.793, 5.748, 7.139], [3.972, 4.904, 6.36], [1.731, 2.239, 9.062], [9.006, 8.667, 5.752], [1.941, 9.338, 13.26], [2.894, 9.811, 12.077], [6.05, 4.673, 9.0], [7.021, 0.483, 12.106], [5.438, 9.182, 6.828], [8.047, 7.608, 6.549], [8.058, 1.578, 7.195], [4.634, 3.455, 12.003], [3.664, 8.038, 10.437], [2.16, 9.079, 7.961], [0.265, 2.458, 7.001], [9.608, 6.411, 8.783], [4.755, 3.789, 8.552], [6.71, 4.007, 10.321], [0.821, 6.1, 11.882], [10.151, 0.545, 12.539], [3.973, 8.956, 6.153], [9.368, 4.638, 12.654], [6.451, 1.424, 7.072], [6.897, 2.087, 11.991], [9.975, 6.584, 16.951], [10.213, 9.863, 7.631], [10.111, 5.12, 11.344], [0.096, 3.891, 10.389], [1.187, 9.284, 5.554], [5.577, 6.155, 9.554], [3.271, 4.283, 11.937], [9.506, 5.06, 7.885], [9.301, 6.094, 10.323], [1.586, 6.222, 13.283], [5.422, 9.258, 8.471], [1.712, 4.614, 7.611], [3.032, 2.526, 6.878], [6.487, 8.022, 6.422], [5.645, 2.652, 6.36], [4.039, 6.577, 9.872], [9.346, 2.083, 6.335], [3.34, 6.514, 8.452], [2.411, 8.58, 6.425], [6.914, 4.845, 7.619], [6.293, 0.007, 13.446], [8.411, 7.38, 8.158], [1.226, 9.416, 10.073], [8.626, 0.182, 12.153], [1.083, 2.605, 10.552], [0.404, 7.352, 8.554], [8.251, 6.157, 5.835], [1.647, 2.975, 7.633], [6.047, 0.08, 6.269], [2.849, 9.456, 10.493], [5.942, 1.275, 8.605], [6.252, 3.543, 11.835], [10.173, 9.781, 6.01], [5.379, 0.021, 9.486], [8.738, 3.546, 5.851], [3.794, 0.128, 9.864], [0.667, 8.96, 8.575], [0.054, 4.362, 18.478], [1.936, 7.612, 16.464], [0.412, 9.608, 12.797], [4.947, 10.392, 17.306], [2.071, 4.424, 23.044], [9.068, 4.418, 23.05], [0.319, 0.282, 22.752], [0.324, 7.007, 24.145], [7.294, 8.449, 20.4], [5.506, 9.475, 20.913], [7.322, 5.533, 22.765], [0.916, 0.732, 15.638], [7.322, 0.284, 22.759], [5.574, 5.864, 24.576], [0.304, 3.004, 22.561], [3.82, 1.754, 24.145], [9.076, 3.992, 20.872], [2.069, 0.614, 24.562], [4.461, 4.124, 18.457], [5.568, 3.052, 24.529], [6.402, 6.423, 16.725], [2.079, 8.307, 24.508], [3.838, 8.256, 22.556], [0.315, 1.756, 24.144], [6.636, 4.465, 13.077], [3.829, 7.009, 24.144], [7.274, 4.959, 19.018], [9.075, 8.305, 24.522], [0.384, 1.477, 19.883], [2.075, 5.868, 24.568], [2.063, 3.054, 24.511], [5.574, 9.669, 23.04], [9.069, 5.808, 18.748], [9.071, 0.609, 24.57], [3.824, 0.284, 22.75], [5.579, 8.306, 24.52], [7.205, 3.375, 20.329], [5.275, 0.214, 19.268], [5.574, 4.418, 23.052], [9.691, 1.039, 16.877], [1.857, 0.312, 19.253], [5.842, 2.037, 19.779], [3.882, 3.086, 20.269], [5.566, 0.609, 24.568], [9.082, 9.191, 20.954], [2.166, 4.032, 20.886], [7.318, 1.755, 24.152], [7.196, 10.029, 19.097], [9.07, 9.668, 23.043], [4.339, 2.388, 16.105], [9.077, 5.862, 24.574], [3.828, 3.005, 22.563], [0.522, 6.06, 14.599], [3.826, 5.531, 22.76], [0.441, 8.12, 20.508], [2.076, 10.434, 17.229], [5.501, 4.28, 20.942], [2.8, 4.732, 16.528], [9.062, 3.052, 24.528], [7.316, 3.002, 22.567], [2.072, 9.673, 23.036], [0.371, 9.244, 18.85], [0.321, 5.53, 22.759], [3.75, 7.954, 20.444], [2.002, 9.519, 20.954], [0.399, 3.354, 20.238], [7.133, 1.755, 16.223], [9.833, 6.472, 20.333], [2.337, 10.139, 14.622], [3.524, 8.894, 17.045], [4.047, 7.216, 18.067], [0.318, 8.255, 22.559], [7.327, 7.009, 24.151], [5.46, 5.888, 18.452], [7.328, 8.254, 22.562], [7.354, 9.129, 16.199], [8.13, 5.111, 14.246], [3.33, 3.251, 17.11], [8.95, 3.825, 16.075], [10.385, 1.28, 13.979], [2.214, 3.132, 11.57], [2.091, 7.733, 13.57], [2.505, 2.556, 18.549], [7.304, 7.173, 14.334], [8.495, 2.34, 16.949], [1.612, 2.508, 16.088], [2.724, 5.057, 13.31], [2.118, 6.96, 20.353], [8.916, 9.526, 17.785], [3.563, 1.118, 20.192], [8.22, 2.557, 18.591], [0.432, 7.502, 15.844], [8.107, 7.622, 18.713], [4.859, 8.523, 15.455], [0.651, 4.405, 16.347], [5.624, 7.018, 20.144], [6.47, 7.804, 15.639], [3.566, 9.395, 19.054], [5.539, 0.54, 15.309]]}, "structure_after_r2SCAN": {"cell_angstrom": [10.5, 10.5, 30.0], "elements": "O O O O O O Si Si Si O O O Si O Si Si Si Si O O O O O Si O O O Si O O Si O O O Si O O O Si O O Si O O O O O Si Si O Si O O O O O Si O O Si O Si O Si Si Si O O Si O O O O Hf Hf O Hf Hf O O Hf O O O Hf O O O O O O O Hf O Hf O O O O O Hf Hf O O O Hf Hf Hf O Hf O Hf O O O Hf O Hf O O O O O Hf O O O O O Hf O O Hf O Hf O O O Hf O O Hf Hf O O Dy V O O O O O O V O O O Dy O O V O O Dy O V O Dy", "tags": "110011000000110100011000011101011011011011000001000010111000010101010111122221121222212121222121212221222112111121121212212111122212111111112212111111111111111111111111", "positions_angstrom": [[10.259, 8.91, 15.559], [3.477, 5.394, 10.821], [2.245, 6.961, 6.211], [9.739, 0.756, 5.424], [0.376, 1.24, 11.192], [6.311, 10.323, 10.755], [4.377, 3.445, 6.992], [8.325, 4.834, 6.772], [2.793, 5.748, 7.139], [3.972, 4.904, 6.36], [1.731, 2.239, 9.062], [9.006, 8.667, 5.752], [2.018, 9.23, 13.183], [2.937, 9.849, 12.039], [6.05, 4.673, 9.0], [7.095, 0.45, 12.043], [5.438, 9.182, 6.828], [8.047, 7.608, 6.549], [8.058, 1.578, 7.195], [4.627, 3.222, 11.809], [3.665, 8.012, 10.447], [2.16, 9.079, 7.961], [0.265, 2.458, 7.001], [9.608, 6.411, 8.783], [4.755, 3.789, 8.552], [6.744, 3.968, 10.272], [0.896, 5.923, 11.819], [10.185, 0.412, 12.418], [3.973, 8.956, 6.153], [9.271, 4.755, 12.72], [6.451, 1.424, 7.072], [7.036, 2.07, 11.95], [9.802, 6.374, 16.676], [10.213, 9.863, 7.631], [10.056, 5.072, 11.376], [-0.045, 3.767, 10.473], [1.187, 9.284, 5.554], [5.601, 6.156, 9.55], [3.324, 4.171, 11.855], [9.506, 5.06, 7.885], [9.323, 6.079, 10.323], [1.718, 6.12, 13.177], [5.422, 9.258, 8.471], [1.712, 4.614, 7.611], [3.032, 2.526, 6.878], [6.487, 8.022, 6.422], [5.645, 2.652, 6.36], [4.058, 6.558, 9.863], [9.346, 2.083, 6.335], [3.34, 6.514, 8.452], [2.411, 8.58, 6.425], [6.914, 4.845, 7.619], [6.384, 0.006, 13.393], [8.411, 7.38, 8.158], [1.238, 9.387, 10.073], [8.674, 0.044, 11.997], [1.044, 2.556, 10.536], [0.404, 7.352, 8.554], [8.251, 6.157, 5.835], [1.647, 2.975, 7.633], [6.047, 0.08, 6.269], [2.865, 9.443, 10.459], [5.942, 1.275, 8.605], [6.249, 3.45, 11.743], [10.173, 9.781, 6.01], [5.37, 0.024, 9.469], [8.738, 3.546, 5.851], [3.781, 0.125, 9.817], [0.667, 8.96, 8.575], [-0.081, 4.132, 18.155], [1.79, 7.525, 16.492], [0.474, 9.498, 12.77], [4.781, 10.4, 17.002], [1.956, 4.177, 22.766], [8.953, 4.171, 22.772], [0.204, 0.035, 22.474], [0.209, 6.76, 23.867], [7.144, 8.244, 20.117], [5.363, 9.271, 20.65], [7.207, 5.286, 22.487], [0.808, 0.604, 15.49], [7.207, 0.037, 22.481], [5.458, 5.616, 24.298], [0.188, 2.757, 22.283], [3.705, 1.507, 23.867], [8.961, 3.76, 20.578], [1.954, 0.367, 24.284], [4.425, 4.134, 18.133], [5.452, 2.805, 24.251], [6.513, 6.149, 16.121], [1.964, 8.06, 24.23], [3.723, 8.009, 22.279], [0.2, 1.508, 23.866], [6.44, 4.444, 12.975], [3.714, 6.762, 23.866], [7.161, 4.722, 18.704], [8.959, 8.057, 24.244], [0.311, 1.3, 19.538], [1.96, 5.62, 24.29], [1.947, 2.807, 24.233], [5.459, 9.422, 22.762], [8.945, 5.573, 18.438], [8.955, 0.362, 24.292], [3.708, 0.037, 22.472], [5.464, 8.058, 24.242], [7.076, 3.17, 20.034], [5.125, 0.027, 18.976], [5.458, 4.171, 22.775], [9.529, 0.85, 16.598], [1.73, 0.03, 19.038], [5.673, 1.865, 19.462], [3.777, 2.923, 19.96], [5.45, 0.362, 24.29], [8.953, 8.943, 20.648], [2.047, 3.829, 20.623], [7.203, 1.508, 23.874], [7.041, 9.826, 18.835], [8.954, 9.421, 22.765], [4.213, 2.529, 15.75], [8.962, 5.615, 24.296], [3.713, 2.758, 22.286], [0.665, 6.007, 14.475], [3.711, 5.284, 22.482], [0.342, 7.839, 20.236], [1.932, 10.336, 17.054], [5.396, 4.062, 20.684], [2.538, 4.728, 16.342], [8.946, 2.805, 24.25], [7.201, 2.755, 22.289], [1.957, 9.426, 22.759], [0.253, 8.99, 18.613], [0.205, 5.283, 22.481], [3.64, 7.764, 20.207], [1.928, 9.245, 20.688], [0.294, 3.172, 19.924], [6.931, 1.563, 15.967], [9.723, 6.231, 20.02], [2.407, 9.962, 14.602], [3.462, 8.845, 16.615], [4.267, 7.155, 17.289], [0.203, 8.008, 22.281], [7.211, 6.762, 23.873], [5.514, 5.836, 17.955], [7.213, 8.006, 22.284], [7.366, 8.841, 16.027], [7.833, 5.171, 14.216], [3.256, 3.322, 16.88], [8.727, 3.663, 15.866], [10.361, 1.207, 13.818], [2.163, 3.105, 11.555], [2.262, 7.63, 13.377], [2.489, 2.565, 18.274], [7.173, 7.278, 13.876], [8.303, 2.138, 16.665], [1.503, 2.37, 15.85], [2.862, 4.963, 13.25], [2.044, 6.743, 19.951], [8.805, 9.368, 17.602], [3.411, 0.929, 19.879], [8.057, 2.302, 18.318], [0.366, 7.358, 15.728], [7.879, 7.358, 18.435], [4.839, 8.623, 15.052], [0.457, 4.192, 15.991], [5.444, 6.846, 19.734], [6.383, 7.747, 15.257], [3.496, 9.116, 18.712], [5.184, 0.615, 14.977]]}, "notes_on_the_results": {"known_limit": "Where our DFT code holds a lanthanide's 4f shell in the core, it uses pslibrary's PAW files with an added f projector. That projector was set by agreement with VASP, so a repeat in VASP isn't wholly independent. "}, "run_times": ["melt and quench of 2 cells with the learned potential PET-MAD, 64 runs (168 atoms): 2,543 to 5,725 s each on 4 vCPUs (AMD EPYC, Intel Xeon).", "r²SCAN relaxation in our DFT code, 128 runs (168 atoms): 115 to 1,198 s each on 16 vCPUs (AMD EPYC, Intel Xeon).", "HSE06 single point in our DFT code, 4 runs (168 atoms): 693 to 1,513 s each on 16 vCPUs (AMD EPYC, Intel Xeon)."]}